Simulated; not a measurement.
{"formula": "RbPuI4", "space_group": "C2/m", "property": "refractive index and optical absorption", "method": {"name": "r²SCAN+rVV10 by independent particles, moved to HSE06's gap, without excitons, local fields, phonons or spin–orbit coupling", "program": "dft", "known_error": "We have no test on magnets, and in our tests on 54 other crystals with direct gaps over 1.2 eV, it missed the refractive index measured below the gap by 3% on average."}, "notes": ["Spin–orbit coupling, which is left out, splits a partly filled f shell, and may change the gap and this spectrum markedly.", "The onsets share the error of HSE06's gap. We have no test on such magnets, and in our tests on four magnetic dioxides of actinides HSE06 missed the measured gap by 0.3 eV on average.", "Coordinates of k are in the reciprocal axes of the conventional cell.", "The remaining notes are on the crystal's structure and ground state.", "A partly filled 5f shell has several states in r²SCAN, and a calculation can end in one that is up to 0.1 eV per atom above the lowest, with another gap and another ranking of the magnetic orders.", "r²SCAN puts the filled 5f levels of plutonium too high and the empty ones too low, so the real gap may be much wider than r²SCAN's, as it was by 1.5 to 2 eV in our tests of three dioxides.", "With spin–orbit coupling a gap in r²SCAN+rVV10 is usually too narrow, so it needn't be nearer the real one than the gap without.", "r²SCAN+rVV10 can choose the wrong magnetic order, or give one to a crystal that really has none."], "caution": "Some of these results are doubtful; see the notes after them.", "values": {"refractive_index_at_long_wavelengths": 1.86, "electronic_permittivity": 3.46, "refractive_index_at_589_nm": 1.91, "refractive_index_at_589_nm_by_polarisation": {"at 23° from a": 1.86, "along b": 1.93, "at 38° from c": 1.94}, "birefringence_at_long_wavelengths": 0.064, "birefringence_at_589_nm": 0.073, "abbe_number": null, "onset_of_direct_absorption_at_1_per_μm_eV": 3.16, "onset_above_band_gap_eV": 0.72, "onset_of_direct_absorption_at_10_per_μm_eV": 4.91, "direct_absorption_at_589_nm_per_μm": 0, "efficiency_of_an_ideal_solar_cell_0.5_μm_thick_by_direct_absorption_percent": 2.8}, "structure": {"cell": {"a": 13.581, "b": 4.727, "c": 9.063, "beta": 105.29}, "sites": [["Rb", "2a", 0, 0, 0], ["Pu", "2d", 0, 0.5, 0.5], ["I", "4i", 0.1257, 0, 0.4106], ["I", "4i", 0.3606, 0, 0.175]], "relaxed_in": "r²SCAN+rVV10", "starting_structure": "a calculated one from the Alexandria database"}, "ground_state": {"method": "r²SCAN+rVV10", "program": "dft", "energy_above_hull_meV_per_atom": 59, "magnetic_order": "ferromagnetic", "kind_of_order_is_decided_in_this_method": false}, "notes_on_the_results": {"notes": ["Every transition is moved up by 1.93 eV, which makes the least direct gap 2.80 eV, as in HSE06. The band gap in HSE06 is 2.44 eV, and without phonons nothing is absorbed between the two.", "The transition across r²SCAN+rVV10's least direct gap, at a point near k = (0, 0.48, 0), is forbidden or nearly so: its Kane energy 2|p|²/m is under 0.01 eV. No transition at that point up to 3.0 eV higher has a mean Kane energy of 1 eV.", "Direct absorption that is under 1 per μm, but can still matter in a thick piece, begins at the least direct gap of 2.80 eV.", "Some polarisation reaches 1 per μm at 2.81 eV, but from 2.91 to 3.10 eV none does, and only at 3.30 eV do they all. The first polarisation lies along a and the last at 31° from a, 31° apart. In between, the strongest absorption falls back to 0.39 per μm, at 3.00 eV.", "Up to 10 eV, the mean ε₂, smoothed by 0.1 eV, has peaks of 0.20 at 3.3 eV, 2.5 at 5.5 eV, 3.4 at 7.4 eV and 5.3 at 9.6 eV.", "The mean index rises by 0.0432 from 656 to 486 nm, for an Abbe number of 21.1, which doesn't count, since with phonons the crystal would absorb some of that light across its indirect gap.", "Sunlight (AM1.5G) offers 7.0 mA/cm² above the band gap of 2.44 eV, of which a film 500 nm thick on a mirror, with no reflection at its front, absorbs 1.4 by direct transitions. With only the radiative loss of a perfect absorber with that gap, a film's efficiency would be 2.8%. With so indirect a gap a real film also absorbs with a phonon's help, as silicon does, and could be far more efficient. That is as uncertain as the absorption near the edge.", "The shift exceeds the gap that it corrects, so the strength of the absorption near the edge is uncertain. Where that absorption is strong, the index is uncertain too, even at long wavelengths. In a magnet one shift for all transitions is crude, and those within an ion's own shell, which colour many such crystals, are missing. Local fields would lower the index and the absorption most for light polarised perpendicular to its layers. In our tests on four layered semiconductors, that index less the one within the layers was 0.2 to 0.6 too high, so a large birefringence may be half the real one, and a small one many times too small or of the wrong sign. With Pu, spin–orbit coupling could lower the edge by anything from almost nothing to about 1.2 eV, and no value from this spectrum is corrected for that. If p, d or f levels of Pu and I form a band edge, spin–orbit coupling mixes them, which can brighten a weak or forbidden transition, though not one that parity forbids, and can shrink the spread between polarisations. r²SCAN+rVV10 misplaces the f levels of Pu, so the transitions from or to them are unreliable.", "A weaker band lies below the main absorption, and the onset at 1 per μm may be either's.", "The remaining notes are on the crystal's structure and ground state.", "The ground state's moments on plutonium are the spins alone, without the orbital moments that spin–orbit coupling brings. The real moments on plutonium, and their order, may be quite different, or they may vanish.", "The magnetic order is undecided, since the lowest states are too close to rank with confidence.", "The gap depends on the order: in r²SCAN+rVV10 and on the same k-points, another state, with opposed spins and no net moment, has a gap that is 0.20 eV wider."]}, "run_times": {"this_property": ["HSE06 single point with band energies, 2 runs (6 atoms, 30 k-points, bands at 6 k-points, spin-polarised): 4.8 to 5.7 min each on 16 vCPUs (Intel Xeon).", "PBEsol+U single point, 3 runs (6 atoms, 9 k-points, spin-polarised): 8 to 33 s each on 4 vCPUs (Intel Xeon), summing to 61 s.", "PBEsol+U search for the lowest filling of the orbitals (6 atoms, 9 k-points, spin-polarised, light settings): 36 s on 4 vCPUs (Intel Xeon).", "r²SCAN+rVV10 single point with independent-particle optics, 2 runs (6 atoms, 180 k-points, spin-polarised): 1.9 min (1 k-point for the optics, 24 empty bands) and 4.8 min (59 empty bands, k·p interpolation between the k-points) on 16 vCPUs (Intel Xeon).", "Together these used 4.7 vCPU-hours."]}}